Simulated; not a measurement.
{"formula": "KLaPdO3", "space_group": "C2/m", "property": "refractive index and optical absorption", "method": {"name": "r²SCAN by independent particles, moved to HSE06's gap, without excitons, local fields, phonons or spin–orbit coupling", "program": "dft", "known_error": "In our tests on 54 crystals with direct gaps over 1.2 eV, it missed the refractive index measured below the gap by 3% on average, while Abbe numbers were about a quarter too high, and absorption near the edge was often only half the measured."}, "notes": ["The onsets share the error of HSE06's gap. We have no test on such crystals, and in our tests on nine compounds of Pd, Pt or Ir without moments, none an oxide, fluoride or chloride, HSE06 missed the measured gap by 0.3 eV on average, either way.", "Coordinates of k are in the reciprocal axes of the conventional cell."], "caution": "Some of these results are doubtful; see the notes after them.", "structure": {"cell": {"a": 13.437, "b": 3.987, "c": 7.455, "beta": 105.69}, "sites": [["K", "4i", 0.1415, 0, 0.0654], ["La", "4i", 0.1504, 0, 0.5843], ["Pd", "4i", 0.4935, 0, 0.728], ["O", "4i", 0.0069, 0, 0.3028], ["O", "4i", 0.3338, 0, 0.6375], ["O", "4i", 0.3492, 0, 0.2132]], "relaxed_in": "r²SCAN", "starting_structure": "a measured one from the Crystallography Open Database"}, "values": {"refractive_index_at_long_wavelengths": 2.15, "electronic_permittivity": 4.64, "refractive_index_at_589_nm": 2.26, "refractive_index_at_589_nm_by_polarisation": {"at 4° from c": 2.03, "nearly perpendicular to the bc plane": 2.3, "along b": 2.42}, "birefringence_at_long_wavelengths": 0.287, "birefringence_at_589_nm": 0.384, "abbe_number": null, "onset_of_direct_absorption_at_1_per_μm_eV": 3.28, "onset_above_band_gap_eV": 1.12, "onset_of_direct_absorption_at_10_per_μm_eV": 3.55, "direct_absorption_at_589_nm_per_μm": 0, "efficiency_of_an_ideal_solar_cell_0.5_μm_thick_by_direct_absorption_percent": 2.9}, "ground_state": {"method": "r²SCAN", "program": "dft", "energy_above_hull_meV_per_atom": 0, "magnetic_order": "none"}, "notes_on_the_results": {"notes": ["Every transition is moved up by 1.39 eV, which makes the least direct gap 2.56 eV, as in HSE06. The band gap in HSE06 is 2.17 eV, and without phonons nothing is absorbed between the two.", "The transition across r²SCAN's least direct gap, at the zone-boundary point k = (1, 0, 0), is forbidden or nearly so: its Kane energy 2|p|²/m is under 0.01 eV. The first transition at that point whose mean Kane energy is 1 eV or more lies 1.05 eV higher.", "Direct absorption that is under 1 per μm, but can still matter in a thick piece, begins at the least direct gap of 2.56 eV.", "Some polarisation reaches 1 per μm at 2.86 eV, but from 3.00 to 3.26 eV none does, and only at 3.55 eV do they all. The first polarisation lies at 6° from a and the last at 33° from a, 39° apart. In between, the strongest absorption falls back to 0.71 per μm, at 3.10 eV.", "Up to 10 eV, the mean ε₂, smoothed, has peaks of 3.6 at 4.8 eV and 6.5 at 6.9 eV.", "The mean index rises by 0.0957 from 656 to 486 nm, for an Abbe number of 13.1, which doesn't count, since the crystal absorbs at or near those wavelengths.", "Sunlight (AM1.5G) offers 11.2 mA/cm² above the band gap of 2.17 eV, of which a film 500 nm thick on a mirror, with no reflection at its front, absorbs 1.8 by direct transitions. With only the radiative loss of a perfect absorber with that gap, a film's efficiency would be 2.9%. With so indirect a gap a real film also absorbs with a phonon's help, as silicon does, and could be far more efficient. That is as uncertain as the absorption near the edge.", "The shift exceeds the gap that it corrects, so the strength of the absorption near the edge is uncertain. r²SCAN misplaces the f levels of La, so the transitions from or to them are unreliable.", "A weaker band lies below the main absorption, and the onset at 1 per μm may be either's.", "The remaining notes are on the crystal's structure and ground state.", "In our tests on compounds of Rh, Ir, Pd, Pt or Au with oxygen or a halogen, so narrow a gap in r²SCAN was typically 45 to 65% narrower than HSE06's, which may itself be too wide."]}, "run_times": {"this_property": ["HSE06 single point with band energies (12 atoms, 80 k-points, bands at 5 k-points): 43 s on 16 vCPUs (Intel Xeon).", "r²SCAN single point with independent-particle optics, 2 runs (12 atoms, 200 k-points): 58 s (1 k-point for the optics, 51 empty bands) and 13 min (74 empty bands) on 4 vCPUs.", "Together these used 69 vCPU-minutes."]}}